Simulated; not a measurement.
{"formula": "SrCu4Sn2", "space_group": "I4/mcm", "property": "dilute substitutional solute", "of": {"solute": "Al"}, "method": {"name": "r²SCAN supercell, relaxed in a fixed cell and corrected for its strain", "program": "dft", "known_error": "In pure non-magnetic metals, plain r²SCAN missed 22 measured heats of solution by 0.13 eV on average and up to 0.5, 32 changes of volume by 0.6 Å³ and up to 3.8, with transition metals' the worst, and 18 bindings with a vacancy by 0.07 eV and up to 0.2, and all three heats at saturation were 0.3 to 0.7 eV too high; no compound was checked."}, "notes": ["One atom of Al took the place of one of Sn or Cu or Sr in a supercell of 56 atoms that repeats every 11.3 Å, and the atoms were relaxed in the fixed cell. Each of three unlike sites was calculated.", "The values leave out spin–orbit coupling."], "caution": "Some of these results are doubtful; see the notes after them.", "structure": {"cell": {"a": 8.182, "c": 7.737}, "sites": [["Sr", "4a", 0, 0, 0.25], ["Cu", "16l", 0.1334, 0.6334, 0.1605], ["Sn", "8h", 0.3372, 0.8372, 0]], "relaxed_in": "r²SCAN", "starting_structure": "a calculated one from the Materials Project"}, "values": {"replaces": "Sn", "heat_of_solution_from_its_element_eV": -0.37, "chemical_potential_of_the_replaced_atom_for_that_heat_from_its_element_eV": -0.28, "heat_of_solution_at_saturation_eV": 0.45, "change_of_volume_Å3_per_solute_atom": -6.8}, "ground_state": {"method": "r²SCAN", "program": "dft", "energy_above_hull_meV_per_atom": 34, "magnetic_order": "none"}, "notes_on_the_results": {"notes": ["Its heat of solution on Sn is −0.37 eV, counted from fcc Al (space group Fm-3m), so dissolving it gives off heat. By these energies the host lies above a mixture of other phases, and so can't grow in equilibrium. The conditions that those would set stand in for its growth, and of them the one that favours the solute most is taken, with a chemical potential, counted from the element at 0 K, of −0.28 eV for Sn, in equilibrium with elemental Cu, solid SrCu₂Sn₂ from the Materials Project and solid SrSn from the Materials Project. The heat would be 0.12 eV on Cu and 1.13 eV on Sr, in the growth that favours each. So those differences needn't be site preferences. The Al prefers the site of Sn to that of Cu by 0.49 eV where the host is grown poorest in Sn, and the site of Sn to that of Cu by 0.30 eV where it is poorest in Cu or Sr. At saturation the heat on Sn is 0.45 eV, with chemical potentials, counted from the elements at 0 K, of −0.82 eV for Al and −0.28 eV for Sn, in equilibrium with elemental Cu, solid SrCu₂Sn₂ from the Materials Project, solid Cu₅Al from Alexandria and solid SrSn from the Materials Project. That heat depends on how stable solid Cu₅Al really is, for which only a predicted structure was used. The higher the heat at saturation, the less dissolves. The host lies 34 meV per atom above its competing phases of other formulas, and is taken as level with them for the chemical potentials, which is a convention: setting them by the host and some of those phases could move a heat by many times that much.", "With the Al on Sn, relaxing moves the nearest atoms: 8 Cu by 0.12 Å inwards on average. The Al ends 0.05 Å off the site, and as nearest neighbours has 8 Cu at 2.54 to 2.59 Å. By the cell's stress and the host's bulk modulus, each atom of Al would shrink the crystal by 6.8 Å³, or 37% of a mean atom's volume. This state has no moments, and no run started with one on the solute.", "On Cu the Al would change the volume by +6.7 Å³, and has 3 Cu at 2.46 to 2.52 Å and 4 Sn at 2.74 to 2.81 Å. On Sr it would change the volume by −3.3 Å³, ends 0.93 Å off the site, and has 5 Cu at 2.51 to 2.70 Å and 1 Sn at 2.99 Å.", "No site between the atoms was calculated. Each cell was relaxed again after the Al had been pushed 0.3 Å off its place, so that no symmetry could hold it. That lowered the cell's energy by 0.31 eV for the lone Al on Sr, and the results above are for that form. A lower form may still have been missed. Zero-point motion and the entropy of vibrations are left out."]}, "run_times": {"this_property": ["Choice of a supercell: 2 s on 16 vCPUs (AMD EPYC).", "r²SCAN single point, 11 runs: from 9 s (14 atoms, 500 k-points) to 5.0 min (56 atoms, 5×5×5 k-mesh) on 16 vCPUs, summing to 21 min.", "r²SCAN relaxation in a fixed cell, 10 runs (56 atoms, 16 k-points): from 20 s (4 steps) to 4.0 min (8 steps) on 16 vCPUs, summing to 15 min.", "Together these used 9.5 vCPU-hours.", "Its runs, timed or not, include those on the perfect crystal, but not any shared ones behind its elements' energies and its competing phases."]}}